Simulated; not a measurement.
{"material": "amorphous Lu₀.₇Hf₀.₃O₁.₆₅ on 4H-SiC", "family": "amorphous insulators on GaN and silicon carbide", "design": {"channel": "4H-SiC", "host": "Lu", "guest": "Hf", "share": 0.3, "nitrogen": 0}, "what": "one cell of amorphous Lu₀.₇Hf₀.₃O₁.₆₅", "formula": "Hf11Lu26O61", "method": "Quenched from the melt with the learned potential PET-MAD, which also gave the vibrations, and relaxed with its cell in r²SCAN (our DFT code). The gap with vibrations is from one snapshot, so its difference from the gap at rest is noisy. A gap is at Γ. It passes over one filled level for every 20 anions, and up to as many empty ones that are spread over fewer than ten atoms. The optical permittivity is from r²SCAN in VASP.", "check_against_measurements": {"summary": "Barriers for holes were compared with 18 photoemission values from three groups, mostly of simple oxides on GaN. A change of insulator within one group's values was 0.63 eV off, against 1.03 eV for predicting no change, but among the metal oxides alone it was hardly better than predicting no change. Barriers for electrons failed the same check (1.6 eV off, no better than no change), and oxynitrides, the interface's own dipole and the other properties are unchecked.", "properties": {"barrier for holes": {"bar": "missed, with an error in a change of 0.63 eV, where 0.5 was allowed and predicting no change gives 1.03", "least_change_taken_as_resolved": "0.65 eV"}}, "failed": {"barrier for electrons": "an error in a change of 1.63 eV, against a bar of 0.50 and 1.60 for predicting no change"}}, "known_limit": "Against 12 measured cases on GaN and SiC, ten of this method's conduction edges were within about 0.8 eV, as often high as low. MgO's was about 3 eV too low, and that of an oxide of Al and Ti 1.5 eV too high. So a change in the barrier for electrons between insulators was no better than predicting none.", "caveats": ["By our own rule, a cell is partly crystallised if its cations' strongest Bragg peak is over half a perfect crystal's. Glassy ones have 0.15 to 0.4 of it, and some lie between.", "The hybrid's gaps of these glasses can miss those of real films by about 2 eV either way. Silica's is 9.9 eV against a measured 8.9 (Afanas'ev and Stesmans, 2000), and MgO's barriers on GaN are 2.3 eV for holes and 0.1 for electrons, against a measured 1.2 and 2.8 (Supardan and colleagues, 2019)."], "quench_ps": 14.7, "partly_crystallised": false, "density_g_cm3": 8.991, "optical_permittivity_zz": 3.763, "gap_ev": {"r2scan": 3.927, "hse06": 5.063, "dielectric_dependent_pbe0": 5.942, "dielectric_dependent_pbe0_with_vibrations": 5.657}, "cations": {"Hf": {"anions_around": 5.727, "median_bond_angstrom": 2.075}, "Lu": {"anions_around": 6.154, "median_bond_angstrom": 2.23}}, "largest_force_left_ev_angstrom": 0.035, "structure_from_learned_potential": {"lattice_angstrom": [[11.138, 0.0, 0.0], [0.0, 11.138, 0.0], [0.0, 0.0, 11.138]], "sites_fractional": [["O", 0.0473, 0.7525, 0.4635], ["O", 0.2962, 0.6412, 0.3971], ["O", 0.835, 0.2586, 0.1486], ["O", 0.3721, 0.4035, 0.3425], ["Hf", 0.3253, 0.5701, 0.8154], ["Lu", 0.7789, 0.2806, 0.7573], ["O", 0.398, 0.1816, 0.9135], ["Hf", 0.2619, 0.127, 0.0151], ["Lu", 0.1658, 0.3274, 0.774], ["O", 0.6521, 0.134, 0.1016], ["O", 0.0142, 0.0026, 0.4439], ["Hf", 0.1111, 0.5514, 0.0075], ["O", 0.2158, 0.9513, 0.0146], ["O", 0.5458, 0.8043, 0.5791], ["O", 0.4215, 0.6823, 0.13], ["Hf", 0.9797, 0.8707, 0.5851], ["Lu", 0.8063, 0.5177, 0.9728], ["O", 0.0011, 0.2943, 0.3636], ["Lu", 0.5823, 0.0084, 0.2402], ["Lu", 0.3505, 0.5131, 0.1803], ["O", 0.9881, 0.929, 0.9371], ["O", 0.6095, 0.225, 0.838], ["Lu", 0.2042, 0.0514, 0.5525], ["O", 0.7299, 0.8677, 0.2445], ["Lu", 0.0716, 0.6746, 0.2958], ["Lu", 0.5426, 0.7264, 0.9809], ["Lu", 0.9127, 0.4059, 0.232], ["O", 0.1953, 0.2167, 0.1553], ["Hf", 0.8287, 0.1053, 0.0574], ["O", 0.4977, 0.5658, 0.8668], ["O", 0.4844, 0.3765, 0.1027], ["O", 0.9652, 0.3857, 0.7402], ["O", 0.7257, 0.695, 0.0359], ["Hf", 0.6609, 0.226, 0.4668], ["Lu", 0.3525, 0.8657, 0.1618], ["Lu", 0.8223, 0.8139, 0.8967], ["Lu", 0.492, 0.3615, 0.9111], ["O", 0.3557, 0.3883, 0.7569], ["Lu", 0.6475, 0.3136, 0.1869], ["O", 0.6507, 0.1002, 0.5975], ["O", 0.5618, 0.5424, 0.5439], ["Lu", 0.4921, 0.1578, 0.6977], ["Lu", 0.1475, 0.8371, 0.8405], ["Lu", 0.9842, 0.0809, 0.8015], ["Lu", 0.6863, 0.9172, 0.6506], ["O", 0.7447, 0.4961, 0.1516], ["O", 0.3349, 0.5992, 0.6385], ["O", 0.8647, 0.9016, 0.7275], ["O", 0.901, 0.1606, 0.6559], ["O", 0.9154, 0.635, 0.8711], ["O", 0.7431, 0.9738, 0.9637], ["O", 0.6999, 0.4475, 0.8343], ["O", 0.3274, 0.7583, 0.8353], ["O", 0.6581, 0.7592, 0.8069], ["O", 0.506, 0.2821, 0.549], ["Lu", 0.3622, 0.2224, 0.2769], ["Hf", 0.8529, 0.9529, 0.3455], ["O", 0.1479, 0.233, 0.6146], ["O", 0.1106, 0.7301, 0.0009], ["Lu", 0.4063, 0.868, 0.6903], ["O", 0.7457, 0.0854, 0.36], ["O", 0.0678, 0.7335, 0.6939], ["O", 0.8161, 0.8688, 0.4978], ["O", 0.4603, 0.8829, 0.3178], ["Lu", 0.978, 0.3026, 0.5556], ["O", 0.1539, 0.5426, 0.185], ["O", 0.8882, 0.5811, 0.3252], ["O", 0.3947, 0.0743, 0.1451], ["O", 0.0964, 0.9667, 0.6951], ["O", 0.8155, 0.5962, 0.6265], ["O", 0.2659, 0.8426, 0.563], ["O", 0.2452, 0.1247, 0.3834], ["O", 0.97, 0.453, 0.0471], ["O", 0.7685, 0.3437, 0.5693], ["O", 0.5481, 0.1923, 0.3174], ["O", 0.6435, 0.6488, 0.3399], ["Hf", 0.056, 0.8785, 0.1023], ["Lu", 0.5602, 0.052, 0.9507], ["O", 0.1407, 0.5278, 0.8204], ["O", 0.1376, 0.1782, 0.8874], ["O", 0.2855, 0.4921, 0.9887], ["O", 0.5137, 0.8973, 0.0526], ["Lu", 0.7398, 0.5209, 0.4595], ["O", 0.1703, 0.8341, 0.2309], ["Lu", 0.403, 0.4397, 0.5277], ["Hf", 0.1982, 0.6764, 0.5435], ["Lu", 0.6394, 0.5931, 0.7178], ["Hf", 0.7668, 0.6795, 0.2165], ["O", 0.3482, 0.0472, 0.6641], ["O", 0.8667, 0.1889, 0.9091], ["O", 0.5435, 0.9782, 0.7755], ["O", 0.957, 0.0226, 0.1826], ["Hf", 0.9767, 0.5657, 0.7073], ["O", 0.9386, 0.7662, 0.1859], ["O", 0.0853, 0.5203, 0.5655], ["Lu", 0.4842, 0.7254, 0.4183], ["Lu", 0.081, 0.1425, 0.2955], ["O", 0.7287, 0.3616, 0.3508]]}, "structure_after_r2scan": {"lattice_angstrom": [[11.035, 0.022, 0.398], [0.022, 11.128, 0.202], [0.398, 0.202, 11.281]], "sites_fractional": [["O", 0.0819, 0.7801, 0.4492], ["O", 0.3166, 0.6161, 0.3998], ["O", 0.8335, 0.2573, 0.1374], ["O", 0.3622, 0.3838, 0.3521], ["Hf", 0.322, 0.5612, 0.8137], ["Lu", 0.7888, 0.2932, 0.7461], ["O", 0.4096, 0.1734, 0.9192], ["Hf", 0.2576, 0.1235, 0.0131], ["Lu", 0.1579, 0.3344, 0.7667], ["O", 0.6483, 0.1321, 0.1075], ["O", 0.9977, 0.0071, 0.4254], ["Hf", 0.1276, 0.5379, 0.0342], ["O", 0.2054, 0.959, 0.0548], ["O", 0.5551, 0.8059, 0.6038], ["O", 0.438, 0.6755, 0.1483], ["Hf", 0.9913, 0.883, 0.5679], ["Lu", 0.8176, 0.5318, 0.9659], ["O", 0.9998, 0.2935, 0.3479], ["Lu", 0.5768, 0.0142, 0.2635], ["Lu", 0.3454, 0.5186, 0.2167], ["O", 0.9973, 0.9099, 0.9357], ["O", 0.6139, 0.2785, 0.8369], ["Lu", 0.2031, 0.1099, 0.5652], ["O", 0.7104, 0.8653, 0.2508], ["Lu", 0.046, 0.6527, 0.3236], ["Lu", 0.5414, 0.7065, 0.9855], ["Lu", 0.9008, 0.4005, 0.227], ["O", 0.2001, 0.2189, 0.1465], ["Hf", 0.8265, 0.107, 0.0513], ["O", 0.5035, 0.5641, 0.8586], ["O", 0.4649, 0.3578, 0.1272], ["O", 0.9791, 0.4002, 0.7171], ["O", 0.7326, 0.7029, 0.0372], ["Hf", 0.672, 0.2209, 0.47], ["Lu", 0.3512, 0.8565, 0.1707], ["Lu", 0.8166, 0.827, 0.8954], ["Lu", 0.4683, 0.364, 0.9356], ["O", 0.3521, 0.3752, 0.7867], ["Lu", 0.6405, 0.3116, 0.1884], ["O", 0.6868, 0.1269, 0.628], ["O", 0.5417, 0.5497, 0.5566], ["Lu", 0.4972, 0.1772, 0.7187], ["Lu", 0.1024, 0.7739, 0.8298], ["Lu", 0.0057, 0.0649, 0.7985], ["Lu", 0.6914, 0.9295, 0.6606], ["O", 0.729, 0.4926, 0.1395], ["O", 0.28, 0.5504, 0.6447], ["O", 0.875, 0.9247, 0.7246], ["O", 0.0241, 0.1785, 0.6451], ["O", 0.9225, 0.662, 0.8501], ["O", 0.7355, 0.9728, 0.9782], ["O", 0.7658, 0.4874, 0.7948], ["O", 0.2975, 0.7447, 0.8161], ["O", 0.663, 0.7728, 0.8106], ["O", 0.5232, 0.2885, 0.5558], ["Lu", 0.3623, 0.2194, 0.2653], ["Hf", 0.847, 0.9354, 0.3409], ["O", 0.2151, 0.3078, 0.5838], ["O", 0.0901, 0.709, 0.0168], ["Lu", 0.3966, 0.8855, 0.7011], ["O", 0.7343, 0.0699, 0.3738], ["O", 0.052, 0.7178, 0.6628], ["O", 0.8212, 0.862, 0.504], ["O", 0.4529, 0.8782, 0.3226], ["Lu", 0.0147, 0.3422, 0.5266], ["O", 0.1439, 0.5243, 0.2114], ["O", 0.8658, 0.5703, 0.3169], ["O", 0.4104, 0.0601, 0.1439], ["O", 0.1194, 0.9479, 0.6788], ["O", 0.7966, 0.6153, 0.5927], ["O", 0.3181, 0.7991, 0.5592], ["O", 0.2297, 0.1263, 0.3802], ["O", 0.9691, 0.4574, 0.0467], ["O", 0.801, 0.3396, 0.5539], ["O", 0.5418, 0.1904, 0.3324], ["O", 0.6294, 0.6424, 0.3432], ["Hf", 0.056, 0.8629, 0.1093], ["Lu", 0.5482, 0.0371, 0.9702], ["O", 0.1423, 0.5227, 0.8493], ["O", 0.149, 0.1704, 0.8805], ["O", 0.3071, 0.5023, 0.0038], ["O", 0.4644, 0.8719, 0.0032], ["Lu", 0.7185, 0.5121, 0.4581], ["O", 0.1687, 0.7893, 0.2196], ["Lu", 0.3832, 0.4212, 0.5289], ["Hf", 0.2035, 0.6709, 0.5351], ["Lu", 0.6291, 0.6237, 0.7042], ["Hf", 0.753, 0.6829, 0.2185], ["O", 0.3581, 0.0675, 0.6504], ["O", 0.869, 0.1771, 0.888], ["O", 0.5416, 0.9953, 0.781], ["O", 0.949, 0.0202, 0.173], ["Hf", 0.9336, 0.5722, 0.6876], ["O", 0.9235, 0.7807, 0.2311], ["O", 0.047, 0.5385, 0.5123], ["Lu", 0.4782, 0.7314, 0.4446], ["Lu", 0.0726, 0.1358, 0.2866], ["O", 0.7226, 0.3562, 0.3466]]}, "run_times": ["r²SCAN and HSE06 on the channel's crystal in our DFT code (8 atoms): 8 s on 16 vCPUs (Intel Xeon).", "melt, quench and vibrations of the glass with PET-MAD, 6 runs (98 atoms): 1,496 to 2,487 s each on 4 vCPUs (AMD EPYC, Intel Xeon).", "r²SCAN relaxation of the glass in our DFT code, 6 runs (98 atoms): 164 to 827 s each on 16 vCPUs (AMD EPYC, Intel Xeon).", "levels of the glass in our DFT code, once with HSE06 and twice with dielectric-dependent PBE0, 6 runs (98 atoms): 479 to 1,295 s each on 16 vCPUs (AMD EPYC, Intel Xeon).", "melt and quench of the insulator on the channel with PET-MAD, 10 runs (270 atoms): 1,225 to 4,466 s each on 16 vCPUs (AMD EPYC, Intel Xeon).", "r²SCAN relaxation of the stack in our DFT code, 10 runs (366 atoms): 213 to 1,420 s each on 16 vCPUs (AMD EPYC, Intel Xeon)."]}